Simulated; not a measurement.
{"formula": "AlVO3", "space_group": "P2_1/m", "property": "infrared spectrum", "method": {"name": "r²SCAN+U (U = 1 eV on V), from the harmonic vibrations at Γ and the Born charges, with those charges from Berry phases, and with the electronic permittivity in HSE06", "program": "dft", "known_error": "In our tests of r²SCAN on 200 measured infrared and Raman lines of 41 crystals, half of the frequencies were within 1.6% and nine in ten within 7%, soft ones worst, but no intensity was compared with a measurement; none of those tests was on a magnet."}, "notes": ["In our tests HSE06's electronic permittivity was 5% below the measured one in MnO, and 7 to 25% below PBEsol+U's in four oxides.", "By symmetry, the optical modes are 10Ag + 5Bg, seen in Raman spectra alone; and 4Au + 8Bu, seen in infrared spectra alone.", "Only a few kinds of bond are examined in naming a mode's motion, so it may also stretch others.", "The magnetic order has less symmetry than the atoms, and the modes are averaged over its domains, so any splitting that it causes is left out.", "The lines are at their harmonic, transverse frequencies. Stability away from Γ wasn't calculated. Intensities are areas, averaged over directions and for a mole of the formula as it's written. A relative one has the largest as 100, and is null where symmetry forbids the line. Brackets give the direction of the field that is absorbed. Only the main shares of the kinetic energy are given.", "The remaining notes are on the crystal's structure and ground state.", "In our tests on oxides, the gap in r²SCAN with a U missed measured ones by 0.5 eV on average, and was about as often too wide as too narrow.", "r²SCAN+U can choose the wrong magnetic order, or give one to a crystal that really has none."], "caution": "Some of these results are doubtful; see the notes after them.", "values": {"infrared_active_lines": 12, "strongest_line_cm-1": 450, "its_intensity_km_per_mol": 854, "total_intensity_km_per_mol": 3626, "highest_polar_longitudinal_frequency_cm-1": 911, "lines": [{"frequency_cm-1": 189, "symmetry": "Bu (⊥ b)", "relative_intensity": 4, "raman_active": false, "kinetic_energy": "O 65%, V 22%"}, {"frequency_cm-1": 191, "symmetry": "Au (∥ b)", "relative_intensity": 0, "raman_active": false, "kinetic_energy": "Al 40%, V 32%, O 28%"}, {"frequency_cm-1": 213, "symmetry": "Ag", "relative_intensity": null, "raman_active": true, "kinetic_energy": "Al 46%, O 40%"}, {"frequency_cm-1": 224, "symmetry": "Bg", "relative_intensity": null, "raman_active": true, "kinetic_energy": "V 86%"}, {"frequency_cm-1": 286, "symmetry": "Ag", "relative_intensity": null, "raman_active": true, "kinetic_energy": "V 95%"}, {"frequency_cm-1": 328, "symmetry": "Bu (⊥ b)", "relative_intensity": 2, "raman_active": false, "kinetic_energy": "V 41%, O 34%, Al 25%"}, {"frequency_cm-1": 338, "symmetry": "Au (∥ b)", "relative_intensity": 10, "raman_active": false, "kinetic_energy": "O 95%"}, {"frequency_cm-1": 343, "symmetry": "Bg", "relative_intensity": null, "raman_active": true, "kinetic_energy": "Al 56%, O 37%"}, {"frequency_cm-1": 344, "symmetry": "Ag", "relative_intensity": null, "raman_active": true, "kinetic_energy": "O 68%, Al 26%"}, {"frequency_cm-1": 385, "symmetry": "Bg", "relative_intensity": null, "raman_active": true, "kinetic_energy": "O 88%"}, {"frequency_cm-1": 393, "symmetry": "Ag", "relative_intensity": null, "raman_active": true, "kinetic_energy": "O 73%, V 19%"}, {"frequency_cm-1": 419, "symmetry": "Bu (⊥ b)", "relative_intensity": 30, "raman_active": false, "kinetic_energy": "O 48%, Al 33%, V 19%", "motion": "stretches Al–O"}, {"frequency_cm-1": 442, "symmetry": "Ag", "relative_intensity": null, "raman_active": true, "kinetic_energy": "V 57%, Al 27%, O 16%"}, {"frequency_cm-1": 450, "symmetry": "Bu (⊥ b)", "relative_intensity": 100, "raman_active": false, "kinetic_energy": "O 68%, Al 26%", "motion": "stretches Al–O"}, {"frequency_cm-1": 473, "symmetry": "Au (∥ b)", "relative_intensity": 83, "raman_active": false, "kinetic_energy": "O 76%, V 23%"}, {"frequency_cm-1": 502, "symmetry": "Bg", "relative_intensity": null, "raman_active": true, "kinetic_energy": "O 88%"}, {"frequency_cm-1": 509, "symmetry": "Ag", "relative_intensity": null, "raman_active": true, "kinetic_energy": "O 75%, Al 20%"}, {"frequency_cm-1": 515, "symmetry": "Bu (⊥ b)", "relative_intensity": 54, "raman_active": false, "kinetic_energy": "O 85%, V 15%"}, {"frequency_cm-1": 530, "symmetry": "Ag", "relative_intensity": null, "raman_active": true, "kinetic_energy": "O 81%, Al 17%", "motion": "stretches Al–O"}, {"frequency_cm-1": 585, "symmetry": "Bu (⊥ b)", "relative_intensity": 54, "raman_active": false, "kinetic_energy": "O 65%, Al 27%"}, {"frequency_cm-1": 590, "symmetry": "Ag", "relative_intensity": null, "raman_active": true, "kinetic_energy": "O 91%"}, {"frequency_cm-1": 633, "symmetry": "Ag", "relative_intensity": null, "raman_active": true, "kinetic_energy": "O 85%"}, {"frequency_cm-1": 641, "symmetry": "Bu (⊥ b)", "relative_intensity": 18, "raman_active": false, "kinetic_energy": "O 65%, Al 27%"}, {"frequency_cm-1": 739, "symmetry": "Bu (⊥ b)", "relative_intensity": 11, "raman_active": false, "kinetic_energy": "O 95%", "motion": "stretches Al–O"}, {"frequency_cm-1": 777, "symmetry": "Ag", "relative_intensity": null, "raman_active": true, "kinetic_energy": "O 69%, Al 30%", "motion": "stretches Al–O"}, {"frequency_cm-1": 809, "symmetry": "Au (∥ b)", "relative_intensity": 58, "raman_active": false, "kinetic_energy": "O 63%, Al 37%", "motion": "stretches Al–O"}, {"frequency_cm-1": 865, "symmetry": "Bg", "relative_intensity": null, "raman_active": true, "kinetic_energy": "O 75%, Al 25%", "motion": "stretches Al–O"}]}, "structure": {"cell": {"a": 5.028, "b": 3.107, "c": 7.105, "beta": 103.34}, "sites": [["Al", "2e", 0.1394, 0.25, 0.153], ["V", "2e", 0.2806, 0.25, 0.5867], ["O", "2e", 0.4559, 0.25, 0.3548], ["O", "2e", 0.8037, 0.25, 0.9485], ["O", "2e", 0.9592, 0.25, 0.3497]], "relaxed_in": "r²SCAN+U (U = 1 eV on V)", "starting_structure": "a calculated one from the Alexandria database"}, "ground_state": {"method": "r²SCAN+U", "program": "dft", "energy_above_hull_meV_per_atom": 94, "magnetic_order": "antiferromagnetic"}, "notes_on_the_results": {"notes": ["The second strongest line, at 473 cm⁻¹, is 83% as strong as the strongest, so a small error could make them change places.", "The Born charges, as means over directions and each element's atoms, are 2.83 for Al, 3.00 for V and −1.95 for O. A line's dipole needn't follow from the mean Born charges, since their principal values run from 2.39 to 3.53 for Al, from 1.78 to 3.67 for V and from −2.38 to −1.30 for O.", "The remaining notes are on the crystal's structure and ground state.", "Another structure of this formula, one from the Materials Project in space group R-3, lies 71 meV per atom below the crystal."]}, "run_times": {"this_property": ["r²SCAN+U finite-difference Γ-point phonons with their ground state (20 atoms, 72 k-points, spin-polarised): 6.8 min on 16 vCPUs (AMD EPYC).", "r²SCAN+U single point with Berry-phase polarisation, 31 runs (20 atoms, 120 k-points, spin-polarised): 13 to 34 s each on 16 vCPUs (AMD EPYC), summing to 14 min.", "HSE06 single point (20 atoms, 24 k-points, spin-polarised): 5.3 min on 16 vCPUs (AMD EPYC).", "HSE06 DFPT permittivity and Born charges with their ground state (20 atoms, 24 k-points, further k-points of its own for the field's response, spin-polarised): 3.0 min on 32 vCPUs (AMD EPYC).", "Together these used 8.5 vCPU-hours."]}}